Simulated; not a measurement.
{"formula": "WSe2", "space_group": "R3m", "property": "self-trapping of a carrier as a small polaron", "of": {"carrier": "electron"}, "method": {"name": "r²SCAN+rVV10 supercell at one k-point, searched from several distortions in PBEsol, with the carrier's self-interaction avoided by taking its energy from an orbital of the distorted, neutral cell and its forces from a run with a twentieth of it", "program": "VASP 6.6.1, with our DFT code for the permittivities", "known_error": "In 34 cases in oxides and halides, of which only three were free holes, it agreed with measurement on whether a carrier traps itself."}, "notes": ["A starting distortion around a single atom was calculated for W, and for no other element.", "The values leave out spin–orbit coupling.", "The remaining notes are on the crystal's structure and ground state.", "The gap in r²SCAN+rVV10 is typically 20 to 30% too narrow, by our tests.", "With spin–orbit coupling a gap in r²SCAN+rVV10 is usually too narrow, so it needn't be nearer the real one than the gap without."], "structure": {"cell": {"a": 3.302, "c": 19.741}, "sites": [["W", "3a", 0, 0, 0], ["Se", "3a", 0, 0, 0.2491], ["Se", "3a", 0, 0, 0.4177]], "relaxed_in": "r²SCAN+rVV10", "starting_structure": "a calculated one from the Alexandria database"}, "values": {"trapping_energy_eV": 0.0}, "ground_state": {"method": "r²SCAN+rVV10", "program": "our DFT code", "energy_above_hull_meV_per_atom": 0, "magnetic_order": "none"}, "notes_on_the_results": {"notes": ["The supercell has 48 atoms, and its images lie 10.1 Å apart. In that cell, at one mean-value k-point, away from Γ, VASP relaxed two starting distortions with PBEsol, in which none bound the electron, and then the likeliest of them with r²SCAN+rVV10. In r²SCAN+rVV10, at that k-point, the undistorted cell's lowest empty orbital is 77% on W and 23% on Se, counting only what lies within spheres about the atoms, which would miss much of it if it is s-like.", "No self-trapped electron was found. From the likeliest starting structure it spread too far to count as localised in both functionals, even when the forces that it exerts on the atoms were artificially increased. So the trapping energy is given as 0. A large polaron, wider than the cell, isn't ruled out."]}, "run_times": {"this_property": ["Our DFT code, r²SCAN single point, 2 runs (3 atoms): 5 s (196 k-points) and 8 s (722 k-points) on 4 vCPUs (AMD EPYC).", "Our DFT code, r²SCAN single point with band energies, 3 runs (3 atoms, 196 k-points): from 5 s (bands at 26 k-points) to 8 s (bands at 112 k-points) on 4 vCPUs (AMD EPYC), summing to 19 s.", "Our DFT code, r²SCAN DFPT Γ-point phonons, permittivity and Born charges with their ground state (3 atoms, 256 k-points, further k-points of its own for the field's response): 15 s on 4 vCPUs (AMD EPYC)."]}}